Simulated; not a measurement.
{"series": "Capture at the levels of Ga_Al–Hf_Al in wurtzite AlN", "what_changes": "the charge", "about": "These values are gathered from the members' own records, and the series may have further members that aren't given here. A pair of members is compared in the methods that have both. The methods disagree on it if two put it in opposite orders, each by more than any stated margin, and it's otherwise too close to tell if one is within that margin. Signs are counted likewise. A percentage is null where the mean size is within the margin. Agreement between methods doesn't show that they're right.", "quantities": [{"quantity": "the level above the valence band, in eV", "methods_and_checks": ["DFT, in supercells of 120 to 224 sites, with the screened hybrid HSE06, r²SCAN with 1/ε∞ of exact exchange (DD-r²SCAN), the middle-range hybrid HISS and plain r²SCAN. Each has its own band edges and its own curves, along the line between the two charges' minima. A small v is a vacancy. HSE06's levels passed their lab check, missing 55 measured ones, mostly in Si, Ge and GaN, by 0.13 eV on average (10% of the gap), while HISS's and r²SCAN's failed it. HSE06's differences within a host missed by 0.14 eV, nearly their own mean size, its only three in oxides were about 0.4 eV too shallow, and no gate oxide or silicon nitride was checked."], "members": [{"member": "(+1/0)", "note": "Its own record has further notes.", "HSE06": 4.94, "DD-r²SCAN": 5.44, "HISS": 5.48, "r²SCAN": 4.35}, {"member": "(0/-1)", "note": "Its own record has further notes.", "HSE06": 5.01, "DD-r²SCAN": 5.64, "HISS": 5.6, "r²SCAN": 4.47}], "agreement": {"margin": 0.03, "all methods": {"on_each_member's_sign": {"agree": 2, "disagree": 0}, "on_each_pair's_order": {"disagree": 0}}, "DD-r²SCAN against HSE06": {"on_each_member's_sign": {"agree": 2, "disagree": 0}, "on_each_pair's_order": {"disagree": 0}, "mean_difference": 0.565, "mean_absolute_difference_as_percent_of_the_mean_size": 11.4, "mean_absolute_difference_in_changes_between_members_as_percent_of_their_mean_size": 185.7}, "HISS against HSE06": {"on_each_member's_sign": {"agree": 2, "disagree": 0}, "on_each_pair's_order": {"disagree": 0}, "mean_difference": 0.565, "mean_absolute_difference_as_percent_of_the_mean_size": 11.4, "mean_absolute_difference_in_changes_between_members_as_percent_of_their_mean_size": 71.4}, "r²SCAN against HSE06": {"on_each_member's_sign": {"agree": 2, "disagree": 0}, "on_each_pair's_order": {"disagree": 0}, "mean_difference": -0.565, "mean_absolute_difference_as_percent_of_the_mean_size": 11.4, "mean_absolute_difference_in_changes_between_members_as_percent_of_their_mean_size": 71.4}}}, {"quantity": "the mean of the two charges' relaxation energies, in eV", "methods_and_checks": ["DFT, in supercells of 120 to 224 sites, with the screened hybrid HSE06, r²SCAN with 1/ε∞ of exact exchange (DD-r²SCAN), the middle-range hybrid HISS and plain r²SCAN. Each has its own band edges and its own curves, along the line between the two charges' minima. A small v is a vacancy. These missed their lab check: 20 in HSE06, mostly in GaN, were too large by 0.17 eV on average (53% of their mean), as an offset and not a factor, though changes within a host were good to 28%."], "members": [{"member": "(+1/0)", "note": "Its own record has further notes.", "HSE06": 0.92, "DD-r²SCAN": 1.04, "HISS": 1.02, "r²SCAN": 0.96}, {"member": "(0/-1)", "note": "Its own record has further notes.", "HSE06": 1.55, "DD-r²SCAN": 1.65, "HISS": 1.71, "r²SCAN": 1.51}], "agreement": {"margin": 0.03, "all methods": {"on_each_member's_sign": {"agree": 2, "disagree": 0}, "on_each_pair's_order": {"disagree": 0}}, "DD-r²SCAN against HSE06": {"on_each_member's_sign": {"agree": 2, "disagree": 0}, "on_each_pair's_order": {"disagree": 0}, "mean_difference": 0.11, "mean_absolute_difference_as_percent_of_the_mean_size": 8.9, "mean_absolute_difference_in_changes_between_members_as_percent_of_their_mean_size": 3.2}, "HISS against HSE06": {"on_each_member's_sign": {"agree": 2, "disagree": 0}, "on_each_pair's_order": {"disagree": 0}, "mean_difference": 0.13, "mean_absolute_difference_as_percent_of_the_mean_size": 10.5, "mean_absolute_difference_in_changes_between_members_as_percent_of_their_mean_size": 9.5}, "r²SCAN against HSE06": {"on_each_member's_sign": {"agree": 2, "disagree": 0}, "on_each_pair's_order": {"disagree": 0}, "mean_difference": 0.0, "mean_absolute_difference_as_percent_of_the_mean_size": 3.2, "mean_absolute_difference_in_changes_between_members_as_percent_of_their_mean_size": 12.7}}}, {"quantity": "the classical barrier to capturing an electron, in eV, where the level is in the gap and the curves give one under 2.5", "methods_and_checks": ["DFT, in supercells of 120 to 224 sites, with the screened hybrid HSE06, r²SCAN with 1/ε∞ of exact exchange (DD-r²SCAN), the middle-range hybrid HISS and plain r²SCAN. Each has its own band edges and its own curves, along the line between the two charges' minima. A small v is a vacancy. These missed their lab check: half of 16 in HSE06 were 0.12 to 2.3 eV where the measured activation energy is under 0.09, so a high one doesn't show that the real capture is slow."], "members": [{"member": "(+1/0)", "note": "Its own record has further notes. HSE06's, DD-r²SCAN's and HISS's rest on an extended curve.", "HSE06": 0.01, "DD-r²SCAN": 0.05, "HISS": 0.01, "r²SCAN": 0.03}, {"member": "(0/-1)", "note": "Its own record has further notes."}]}]}